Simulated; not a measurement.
{"material": "amorphous Si₀.₈La₀.₂O₁.₉ on monolayer MoTe₂", "family": "amorphous insulators on monolayer channels", "design": {"channel": "MoTe2", "host": "Si", "guest": "La", "share": 0.2, "nitrogen": 0}, "what": "one cell of amorphous Si₀.₈La₀.₂O₁.₉", "formula": "La8O76Si32", "method": "Quenched from the melt with the learned potential PET-MAD, which also gave the vibrations, and relaxed with its cell in r²SCAN (our DFT code). The gap with vibrations is from one snapshot, so its difference from the gap at rest is noisy. A gap is at Γ. It passes over one filled level for every 20 anions, and up to as many empty ones that are spread over fewer than ten atoms. The optical permittivity is from r²SCAN in VASP.", "check_against_measurements": {"summary": "This method failed its check, against 20 barriers for holes by photoemission on MoS₂ and WS₂ of one or more layers. A change of insulator was 1.31 eV off (root mean square), where 0.5 was allowed and predicting no change gives 1.28. The values were 1.0 eV off, and the worst, one each of TiO₂ and ZnO, 2.5 eV. Three changes of channel on silica were 0.95 eV off, against 0.57. Six conduction edges by internal photoemission were from 0.4 eV too low to 1.4 eV too high. These figures are from before hydrogen was tethered to the anions in the melt. The channel's gap, which the barrier for electrons subtracts, is unchecked, as are the density, the permittivity and the bonds.", "properties": {}}, "caveats": ["By our own rule, a cell is partly crystallised if its cations' strongest Bragg peak is over half a perfect crystal's. Glassy ones have 0.15 to 0.4 of it, and some lie between.", "The hybrid's gaps of these glasses can miss those of real films by about 2 eV either way. Silica's is 9.9 eV against a measured 8.9 (Afanas'ev and Stesmans, 2000)."], "quench_ps": 13.8, "partly_crystallised": false, "density_g_cm3": 3.185, "optical_permittivity_zz": 2.58, "gap_ev": {"r2scan": 5.115, "hse06": 6.181, "dielectric_dependent_pbe0": 8.28, "dielectric_dependent_pbe0_with_vibrations": 7.98}, "cations": {"La": {"anions_around": 6.875, "median_bond_angstrom": 2.586}, "Si": {"anions_around": 4.031, "median_bond_angstrom": 1.625}}, "largest_force_left_ev_angstrom": 0.117, "structure_from_learned_potential": {"lattice_angstrom": [[11.923, 0.0, 0.0], [0.0, 11.923, 0.0], [0.0, 0.0, 11.923]], "sites_fractional": [["La", 0.8866, 0.0037, 0.5416], ["O", 0.7709, 0.0269, 0.9312], ["O", 0.6628, 0.4066, 0.1431], ["O", 0.3832, 0.9754, 0.6261], ["O", 0.5625, 0.3376, 0.3387], ["O", 0.0261, 0.918, 0.8214], ["Si", 0.1399, 0.8184, 0.5527], ["La", 0.2586, 0.4147, 0.2835], ["O", 0.2936, 0.3626, 0.8058], ["Si", 0.5509, 0.8745, 0.3733], ["O", 0.2354, 0.459, 0.0816], ["O", 0.0356, 0.4829, 0.5073], ["Si", 0.5375, 0.2244, 0.8341], ["Si", 0.5108, 0.8214, 0.8611], ["O", 0.5475, 0.8085, 0.1804], ["O", 0.9663, 0.1761, 0.0789], ["O", 0.7974, 0.5671, 0.0651], ["Si", 0.1002, 0.1728, 0.4406], ["O", 0.4921, 0.1432, 0.5423], ["O", 0.0075, 0.2742, 0.4291], ["Si", 0.2641, 0.7508, 0.1308], ["La", 0.8951, 0.8032, 0.7534], ["O", 0.7987, 0.1874, 0.4439], ["O", 0.2342, 0.79, 0.2576], ["La", 0.3522, 0.3208, 0.9994], ["Si", 0.1527, 0.5497, 0.0242], ["O", 0.0168, 0.5362, 0.025], ["O", 0.2896, 0.1622, 0.1284], ["O", 0.8744, 0.2615, 0.2517], ["O", 0.5765, 0.4089, 0.5298], ["O", 0.5958, 0.9726, 0.2825], ["O", 0.1848, 0.5404, 0.8909], ["O", 0.8019, 0.8231, 0.5406], ["O", 0.3752, 0.3328, 0.4714], ["Si", 0.3051, 0.9141, 0.7196], ["Si", 0.599, 0.4093, 0.662], ["O", 0.3766, 0.6711, 0.1384], ["O", 0.1012, 0.6939, 0.511], ["O", 0.7441, 0.5642, 0.2738], ["Si", 0.0163, 0.4527, 0.6352], ["Si", 0.8931, 0.4914, 0.0077], ["O", 0.1182, 0.0614, 0.9618], ["Si", 0.8189, 0.9214, 0.0059], ["O", 0.1112, 0.0413, 0.1791], ["O", 0.7312, 0.414, 0.6976], ["O", 0.9385, 0.9614, 0.0615], ["Si", 0.8794, 0.2834, 0.3872], ["La", 0.3478, 0.018, 0.9927], ["O", 0.9718, 0.3287, 0.6719], ["O", 0.1388, 0.4714, 0.6901], ["La", 0.6176, 0.1517, 0.3821], ["Si", 0.9877, 0.2617, 0.7932], ["Si", 0.9674, 0.2929, 0.1547], ["Si", 0.7123, 0.7336, 0.4961], ["O", 0.0278, 0.8801, 0.5944], ["Si", 0.6971, 0.5383, 0.1508], ["O", 0.5965, 0.009, 0.6898], ["O", 0.612, 0.9086, 0.8654], ["Si", 0.0963, 0.0285, 0.828], ["Si", 0.5091, 0.0187, 0.592], ["Si", 0.5011, 0.7075, 0.1033], ["O", 0.1683, 0.6727, 0.0772], ["Si", 0.0322, 0.0568, 0.0709], ["O", 0.39, 0.8797, 0.8241], ["O", 0.4173, 0.1628, 0.8425], ["O", 0.4197, 0.844, 0.3703], ["O", 0.0464, 0.1394, 0.7654], ["O", 0.7678, 0.6102, 0.4806], ["O", 0.1884, 0.188, 0.3319], ["O", 0.4409, 0.3595, 0.1602], ["O", 0.4969, 0.7603, 0.9791], ["O", 0.5671, 0.9539, 0.4853], ["O", 0.5567, 0.2997, 0.9445], ["O", 0.6435, 0.7771, 0.3856], ["O", 0.5258, 0.7229, 0.774], ["O", 0.1654, 0.5594, 0.3442], ["Si", 0.8083, 0.5108, 0.7545], ["O", 0.5862, 0.6047, 0.114], ["O", 0.4286, 0.5106, 0.3629], ["Si", 0.0671, 0.5902, 0.427], ["Si", 0.2222, 0.1025, 0.231], ["O", 0.7304, 0.9163, 0.1123], ["O", 0.9479, 0.6048, 0.3584], ["O", 0.2839, 0.8602, 0.0561], ["O", 0.0805, 0.343, 0.1947], ["O", 0.2272, 0.0101, 0.7817], ["O", 0.9216, 0.5415, 0.6848], ["O", 0.2297, 0.8181, 0.6615], ["O", 0.2986, 0.0031, 0.287], ["O", 0.7341, 0.6279, 0.7532], ["O", 0.2133, 0.8792, 0.4547], ["O", 0.6151, 0.2026, 0.1862], ["O", 0.0808, 0.3412, 0.8601], ["O", 0.8499, 0.4805, 0.8788], ["Si", 0.8275, 0.5441, 0.3787], ["Si", 0.6005, 0.9312, 0.1476], ["O", 0.5364, 0.3029, 0.7191], ["O", 0.8332, 0.4108, 0.4079], ["O", 0.5227, 0.0036, 0.0684], ["O", 0.6125, 0.7068, 0.5851], ["Si", 0.6873, 0.0097, 0.8026], ["O", 0.0294, 0.059, 0.4363], ["Si", 0.1772, 0.4295, 0.8129], ["Si", 0.2895, 0.8784, 0.3432], ["Si", 0.6051, 0.6449, 0.703], ["La", 0.3312, 0.2381, 0.6338], ["O", 0.8317, 0.812, 0.9314], ["O", 0.8737, 0.2456, 0.8588], ["O", 0.5446, 0.5244, 0.7084], ["O", 0.7982, 0.975, 0.7274], ["La", 0.7475, 0.2174, 0.9991], ["O", 0.1747, 0.1917, 0.5508], ["O", 0.8884, 0.3678, 0.0661], ["Si", 0.4797, 0.4097, 0.4295], ["Si", 0.5651, 0.3279, 0.1993], ["O", 0.6481, 0.1442, 0.8309]]}, "structure_after_r2scan": {"lattice_angstrom": [[11.31, -0.258, 0.184], [-0.258, 12.217, 0.084], [0.184, 0.084, 12.18]], "sites_fractional": [["La", 0.8573, 0.9895, 0.5326], ["O", 0.7557, 0.0011, 0.9188], ["O", 0.5996, 0.4886, 0.2137], ["O", 0.4202, 0.0146, 0.6445], ["O", 0.5304, 0.3256, 0.3504], ["O", 0.0379, 0.9212, 0.8117], ["Si", 0.1419, 0.8348, 0.5486], ["La", 0.2527, 0.4328, 0.3257], ["O", 0.2742, 0.3508, 0.7982], ["Si", 0.5649, 0.8709, 0.3987], ["O", 0.2033, 0.4794, 0.1451], ["O", 0.0592, 0.4922, 0.5285], ["Si", 0.518, 0.2121, 0.8464], ["Si", 0.5106, 0.8185, 0.834], ["O", 0.5165, 0.8518, 0.1629], ["O", 0.934, 0.1416, 0.0753], ["O", 0.7685, 0.5189, 0.0641], ["Si", 0.0921, 0.1654, 0.4237], ["O", 0.5238, 0.1409, 0.4942], ["O", 0.0323, 0.2885, 0.4152], ["Si", 0.2712, 0.7569, 0.1096], ["La", 0.9054, 0.797, 0.7437], ["O", 0.7982, 0.2216, 0.4189], ["O", 0.2603, 0.7806, 0.2407], ["La", 0.299, 0.3152, 0.0259], ["Si", 0.1439, 0.5473, 0.0518], ["O", 0.0013, 0.5324, 0.0381], ["O", 0.309, 0.1401, 0.122], ["O", 0.915, 0.2759, 0.2376], ["O", 0.5741, 0.3931, 0.5459], ["O", 0.6408, 0.9488, 0.3036], ["O", 0.2019, 0.4968, 0.9366], ["O", 0.792, 0.7898, 0.5628], ["O", 0.3518, 0.3274, 0.5051], ["Si", 0.3202, 0.9385, 0.7129], ["Si", 0.5795, 0.3866, 0.6767], ["O", 0.3917, 0.6852, 0.0913], ["O", 0.107, 0.7035, 0.5505], ["O", 0.7903, 0.607, 0.2567], ["Si", 0.0152, 0.4622, 0.6515], ["Si", 0.8816, 0.4692, 0.0059], ["O", 0.1186, 0.0708, 0.9516], ["Si", 0.8171, 0.9015, 0.9874], ["O", 0.104, 0.0314, 0.1659], ["O", 0.7148, 0.397, 0.7173], ["O", 0.9468, 0.9374, 0.0331], ["Si", 0.9002, 0.3044, 0.3673], ["La", 0.4046, 0.0132, 0.0115], ["O", 0.9816, 0.3325, 0.6746], ["O", 0.1181, 0.5013, 0.7346], ["La", 0.635, 0.163, 0.3323], ["Si", 0.9781, 0.2559, 0.7897], ["Si", 0.9755, 0.2656, 0.1178], ["Si", 0.6968, 0.7046, 0.5125], ["O", 0.0239, 0.8946, 0.5829], ["Si", 0.6974, 0.574, 0.1633], ["O", 0.6566, 0.0686, 0.6588], ["O", 0.6149, 0.8926, 0.7774], ["Si", 0.1019, 0.0368, 0.822], ["Si", 0.5472, 0.0458, 0.5792], ["Si", 0.5192, 0.7468, 0.0812], ["O", 0.1661, 0.6782, 0.0636], ["Si", 0.0288, 0.043, 0.0567], ["O", 0.3862, 0.879, 0.8137], ["O", 0.3874, 0.1676, 0.8872], ["O", 0.426, 0.8589, 0.3799], ["O", 0.0589, 0.1492, 0.7615], ["O", 0.7481, 0.5903, 0.4698], ["O", 0.1857, 0.1719, 0.3145], ["O", 0.4092, 0.3644, 0.1745], ["O", 0.5312, 0.8164, 0.9647], ["O", 0.5937, 0.9404, 0.5082], ["O", 0.5727, 0.2941, 0.9339], ["O", 0.6299, 0.7582, 0.4078], ["O", 0.4985, 0.694, 0.7955], ["O", 0.1876, 0.5924, 0.3744], ["Si", 0.792, 0.4996, 0.7637], ["O", 0.628, 0.6735, 0.1081], ["O", 0.4261, 0.4996, 0.3979], ["Si", 0.0828, 0.6089, 0.4591], ["Si", 0.2221, 0.0876, 0.2189], ["O", 0.7415, 0.8903, 0.1064], ["O", 0.9622, 0.6319, 0.3946], ["O", 0.2838, 0.871, 0.0438], ["O", 0.1131, 0.28, 0.1025], ["O", 0.2374, 0.0304, 0.7659], ["O", 0.9008, 0.5365, 0.6791], ["O", 0.248, 0.8547, 0.6376], ["O", 0.3006, 0.992, 0.2713], ["O", 0.7101, 0.6061, 0.7711], ["O", 0.1983, 0.8697, 0.4291], ["O", 0.6308, 0.2768, 0.173], ["O", 0.0566, 0.3367, 0.8706], ["O", 0.8533, 0.473, 0.877], ["Si", 0.8413, 0.5624, 0.372], ["Si", 0.6297, 0.9387, 0.1685], ["O", 0.5147, 0.2715, 0.723], ["O", 0.8635, 0.4321, 0.3722], ["O", 0.5951, 0.0557, 0.122], ["O", 0.5907, 0.6691, 0.6012], ["Si", 0.6979, 0.0092, 0.7834], ["O", 0.9898, 0.0718, 0.4146], ["Si", 0.1655, 0.4232, 0.8305], ["Si", 0.295, 0.8716, 0.3295], ["Si", 0.5768, 0.6152, 0.7214], ["La", 0.2939, 0.2186, 0.6518], ["O", 0.8206, 0.7951, 0.9152], ["O", 0.8521, 0.22, 0.8398], ["O", 0.5147, 0.4933, 0.7257], ["O", 0.824, 0.9736, 0.7229], ["La", 0.7275, 0.1948, 0.9976], ["O", 0.1651, 0.1573, 0.5329], ["O", 0.8886, 0.341, 0.0436], ["Si", 0.4695, 0.3927, 0.4564], ["Si", 0.5412, 0.3666, 0.2183], ["O", 0.6003, 0.1023, 0.8492]]}, "run_times": ["r²SCAN and HSE06 on the channel in our DFT code, 2 runs (3 to 12 atoms): 17 to 235 s each on 16 vCPUs (AMD EPYC, Intel Xeon).", "melt, quench and vibrations of the glass with PET-MAD, 6 runs (116 atoms): 2,178 to 2,872 s each on 4 vCPUs (AMD EPYC).", "r²SCAN relaxation of the glass in our DFT code, 6 runs (116 atoms): 149 to 492 s each on 16 vCPUs (AMD EPYC).", "levels of the glass in our DFT code, once with HSE06 and twice with dielectric-dependent PBE0, 6 runs (116 atoms): 288 to 485 s each on 16 vCPUs (AMD EPYC, Intel Xeon).", "melt and quench of the film with PET-MAD, 16 runs (157 atoms): 2,256 to 3,420 s each on 4 vCPUs (AMD EPYC).", "relaxation of the sheet on the film with PET-MAD and D3, 16 runs (193 atoms): 603 to 2,028 s each on 4 vCPUs (AMD EPYC).", "r²SCAN+rVV10 relaxation of the stack in our DFT code, 16 runs (193 atoms): 109 to 345 s each on 16 vCPUs (AMD EPYC, Intel Xeon)."]}